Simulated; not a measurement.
{"formula": "MoTe2", "space_group": "P2_1/m", "property": "dilute substitutional solute", "of": {"solute": "Ca"}, "method": {"name": "r²SCAN+rVV10 supercell, relaxed in a fixed cell and corrected for its strain", "program": "dft", "known_error": "In pure non-magnetic metals, plain r²SCAN missed 22 measured heats of solution by 0.13 eV on average and up to 0.5, 32 changes of volume by 0.6 Å³ and up to 3.8, with transition metals' the worst, and 18 bindings with a vacancy by 0.07 eV and up to 0.2, and all three heats at saturation were 0.3 to 0.7 eV too high; no compound was checked."}, "notes": ["One atom of Ca took the place of one of Mo or Te in a supercell of 48 atoms that repeats every 9.4 Å, and the atoms were relaxed in the fixed cell. Each of six unlike sites was calculated.", "An element's sites are numbered in the order in which the structure lists them.", "The values leave out spin–orbit coupling."], "structure": {"cell": {"a": 6.321, "b": 3.493, "c": 14.178, "beta": 92.65}, "sites": [["Mo", "2e", 0.1791, 0.25, 0.4929], ["Mo", "2e", 0.6807, 0.25, 0.0074], ["Te", "2e", 0.0838, 0.25, 0.1022], ["Te", "2e", 0.4078, 0.25, 0.8549], ["Te", "2e", 0.5614, 0.25, 0.3976], ["Te", "2e", 0.9356, 0.25, 0.645]], "relaxed_in": "r²SCAN+rVV10", "starting_structure": "a calculated one from the Materials Project"}, "values": {"replaces": "Mo", "site": ["Mo", "2e", 0.1791, 0.25, 0.4929], "heat_of_solution_from_its_element_eV": -0.94, "chemical_potential_of_the_replaced_atom_for_that_heat_from_its_element_eV": -0.87, "replaces_at_saturation": "Te", "site_at_saturation": ["Te", "2e", 0.0838, 0.25, 0.1022], "heat_of_solution_at_saturation_eV": 2.72, "change_of_volume_Å3_per_solute_atom": 13.2}, "ground_state": {"method": "r²SCAN+rVV10", "program": "dft", "energy_above_hull_meV_per_atom": 15, "magnetic_order": "none"}, "notes_on_the_results": {"notes": ["Its heat of solution on Mo1 is −0.94 eV, counted from fcc Ca (space group Fm-3m), so dissolving it gives off heat. That is for the growth of the host that favours the solute most, with a chemical potential, counted from the element at 0 K, of −0.87 eV for Mo, in equilibrium with elemental Te. The heat would be −0.89 eV on Mo2, −0.85 eV on Te1, −0.82 eV on Te3, −0.42 eV on Te4 and −0.40 eV on Te2, in the growth that favours each. So those differences needn't be site preferences. The Ca prefers the site of Mo1 to that of Te1 by 0.39 eV where the host is grown poorest in Mo, and the site of Te1 to that of Mo1 by 0.49 eV where it is poorest in Te. At saturation the heat on Te1 is 2.72 eV, with chemical potentials, counted from the elements at 0 K, of −3.56 eV for Ca and −0.29 eV for Te, in equilibrium with solid Mo₃Te₄ from the Materials Project and solid CaTe from the Materials Project. The higher the heat at saturation, the less dissolves.", "With the Ca on Mo1, relaxing moves the nearest atoms: 6 Te by between 0.27 Å inwards and 0.81 Å outwards; 2 Mo by 0.05 Å outwards. The Ca ends 0.78 Å off the site, and as nearest neighbours has 6 Te at 2.89 to 3.06 Å. By the cell's stress and the host's bulk modulus, each atom of Ca would swell the crystal by 13.2 Å³, or 51% of a mean atom's volume. For the fixed cell's strain, 0.03 eV has been taken off its energy there. This state has no moments, and no run started with one on the solute.", "On Mo2 the Ca would change the volume by +13.1 Å³, ends 0.71 Å off the site, and has 6 Te at 2.89 to 3.06 Å. On Te1 it would change the volume by −1.2 Å³, ends 1.41 Å off the site, and has 7 Te at 3.23 to 3.60 Å and 2 Mo at 3.43 Å. On Te3 it would change the volume by −1.9 Å³, ends 0.96 Å off the site, and has 8 Te at 3.25 to 3.71 Å and 3 Mo at 3.34 to 3.63 Å. On Te4 it would change the volume by −4.0 Å³, ends 1.17 Å off the site, and has 7 Te at 3.25 to 3.58 Å and 3 Mo at 3.40 to 3.80 Å.", "No site between the atoms was calculated. Each cell was relaxed again after the Ca had been pushed 0.3 Å off its place, so that no symmetry could hold it. That gained no more than 0.02 eV. A lower form may still have been missed. Zero-point motion and the entropy of vibrations are left out.", "The remaining notes are on the crystal's structure and ground state.", "The crystal lies 15 meV per atom above another structure of this formula, a measured one (COD 9009147) in space group P6_3/mmc."]}, "run_times": {"this_property": ["Choice of a supercell: 3 s on 16 vCPUs (Intel Xeon).", "r²SCAN+rVV10 single point (12 atoms, 480 k-points): 21 s on 16 vCPUs (AMD EPYC).", "r²SCAN+rVV10 single point, 17 runs: from 19 s (12 atoms, 480 k-points) to 2.5 min (48 atoms, 120 k-points) on 16 vCPUs (AMD EPYC), summing to 26 min.", "r²SCAN+rVV10 relaxation in a fixed cell, 18 runs (48 atoms, 16 k-points): from 53 s (5 steps) to 2.0 min (14 steps) on 16 vCPUs (AMD EPYC), summing to 25 min.", "Together these used 14 vCPU-hours.", "Its runs, timed or not, include those on the perfect crystal, but not any shared ones behind its elements' energies and its competing phases."]}}